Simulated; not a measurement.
{"formula": "ScCrI6", "space_group": "P-31m", "property": "magnetic ordering temperature, exchange couplings and magnons", "method": {"name": "r²SCAN+U+rVV10 (U = 1 eV on Cr) fit to collinear orders' energies, with a classical Monte Carlo", "program": "The DFT code and UppASD 6.0.2", "known_error": "On oxides and fluorides with a U it was mostly too low, and came within a quarter of the measured ordering temperature for 7 of 9 in our first test but only 1 of 11 in a second, where it gave 0.1 to 2 times the measured one, and it was far too high for a ferromagnetic iodide."}, "notes": ["The couplings are from the energies of collinear orders, with the relaxed crystal held. 10 runs were made, in cells of up to 32 atoms. The k-meshes have 12 to 18 points.", "The Curie–Weiss temperature is much rougher than an ordering temperature, and can have the wrong sign where couplings compete.", "With the same couplings, quantum spins S would have mean-field and Curie–Weiss temperatures (S + 1)/S times as large as these classical ones.", "With a U the couplings and magnons may still be too strong. Classical spins order too low, which can hide that in the temperature.", "The values leave out spin–orbit coupling.", "The remaining notes are on the crystal's structure and ground state.", "In our tests on five chlorides and bromides, the gap in r²SCAN with a U was up to 1.5 eV too narrow.", "With spin–orbit coupling a gap in r²SCAN+U+rVV10 is usually too narrow, so it needn't be nearer the real one than the gap without.", "r²SCAN+U+rVV10 can choose the wrong magnetic order, or give one to a crystal that really has none."], "caution": "Some of these results are doubtful; see the notes after them.", "values": {"neel_temperature_K": null}, "structure": {"cell": {"a": 7.124, "c": 6.798}, "sites": [["Sc", "1a", 0, 0, 0], ["Cr", "1b", 0, 0, 0.5], ["I", "6k", 0.3145, 0, 0.2625]], "relaxed_in": "r²SCAN+U+rVV10 (U = 1 eV on Cr)", "starting_structure": "a calculated one from the Alexandria database"}, "ground_state": {"method": "r²SCAN+U+rVV10", "program": "dft", "energy_above_hull_meV_per_atom": 40, "magnetic_order": "antiferromagnetic"}, "notes_on_the_results": {"notes": ["The fit is too poor for any of the figures below to be given as a value. Such a misfit comes from couplings of more than two spins, from orbitals that are filled differently in different orders, or from longer couplings than could be fitted.", "They are fitted to E = −Σ J e·e over pairs of unit vectors, so a positive J favours parallel spins. There are 2 couplings, out to 7.1 Å, which take in those of longer bonds. Of the couplings, 1 is too small to tell from none, and taken as none. The fit misses the energies by 0.35 meV per spin, where those energies span 2.1 meV per spin. The spins are Cr 3.0 μB, by the orders' net moments.", "The chief couplings in meV, each with the first atom's number of such neighbours: Cr–Cr +0.40 (6 at 7.12 Å).", "All of one atom's couplings add up to: Cr +2.39 meV.", "In the model this order is stable against every small turn, so no spiral, canting or other order lies lower.", "In a classical Monte Carlo (UppASD) it orders at 4.6 K, against 9.2 K in mean field. In one direction its order has next to no stiffness, since its layers or chains are hardly coupled or since couplings cancel, and a lone layer or chain of such spins never quite orders. So the Monte Carlo's figure is only an estimate: the temperature at which the order spreads across the finite sample that was simulated, or across one of its layers. Whether and where the real crystal orders would depend on its anisotropy and on quantum fluctuations, which are left out. The Curie–Weiss temperature is +9.2 K for these classical spins.", "Magnons, by UppASD's linear spin-wave theory without anisotropy: their band is 2.4 meV wide, and a softer mode lies below the long waves, so no speed is given for them.", "The remaining notes are on the crystal's structure and ground state.", "The crystal's relaxation began in space group C2/m with 8 atoms in the primitive cell, and ended within 0.03 Å of the higher symmetry of space group P-31m."]}, "run_times": {"this_property": ["r²SCAN+U+rVV10 single point, 2 runs (16 atoms, 16 k-points, spin-polarised): 52 to 65 s each on 4 vCPUs (Intel Xeon).", "r²SCAN+U+rVV10 single point, 8 runs (spin-polarised): from 6 s (16 atoms, 16 k-points) to 21 s (16 atoms, 18 k-points) on 16 vCPUs, summing to 1.8 min.", "UppASD, classical Heisenberg Monte Carlo temperature scan with the model's ground state and spin waves (2 spins and 6 couplings per cell, supercells of some thousands of spins): 35 s on 16 vCPUs (AMD EPYC).", "Together these used 46 vCPU-minutes."]}}